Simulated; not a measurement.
{"formula": "Ni2S3", "space_group": "R-3", "property": "relaxed structure and formation energy", "method": {"name": "r²SCAN", "program": "dft", "known_error": "On magnetic metals in our tests, it missed measured formation enthalpies by 0.08 eV per atom and volumes by 2% on average. Its competing phases and elements may have used any of our builds. Put on one zero, their energies agreed within 0.13 meV per atom in nine of ten, but about one magnetic run in fifty ended in another state."}, "notes": ["A learned potential took the relaxation's first steps, and DFT finished it. No distortion of lower symmetry was looked for, except any that an order of spins or orbitals brings, so the crystal may be unstable against one.", "The hull is built from a list of measured and predicted phases of these elements, in the same method. Most of those were relaxed by a learned potential and then loosely by DFT, which in a few left the potential's cell as it was.", "In our tests the cohesive energies of 22 transition metals missed by 0.4 eV per atom on average, and a compound carries its elements' errors in proportion.", "The states at the Fermi level are averaged over about 0.1 eV.", "A label such as Ni1 counts that element's sites, in the structure's order.", "The formation energy is relative to ferromagnetic fcc Ni and orthorhombic S₈.", "Without a U, r²SCAN can turn an insulating sulfide or selenide with moments into a metal, as r²SCAN did GaV₄S₈ in our tests, though most such metals had no gap in HSE06 either.", "r²SCAN can give a metal moments that are too large, or that the real one lacks, and can choose the wrong order."], "values": {"formation_energy_eV_per_atom": -0.378, "energy_above_hull_meV_per_atom": 90, "cohesive_energy_eV_per_atom": 4.01, "band_gap_eV": 0.0, "states_at_fermi_level_per_eV_per_atom": 0.31, "unenhanced_sommerfeld_coefficient_mJ_per_K2_per_mol_of_atoms": 0.74, "density_g_per_cm3": 4.52, "volume_Å3_per_atom": 15.68, "magnetic_order": "ferrimagnetic", "kind_of_order_is_decided_in_this_method": true, "net_moment_μB_per_formula_unit": 0.05, "dimensions_of_bonding": 3, "is_polar": false, "nearest_neighbours_Å": {"Ni–S": 2.27}, "neighbours": {"Ni1": "6 S at 2.36 Å [NiS₆ octahedron, angles 86 to 94°]", "Ni2": "6 S at 2.32 Å [NiS₆ octahedron, angles 85 to 95°]", "Ni3": "6 S (3 at 2.27 and 3 at 2.28 Å) [NiS₆ octahedron, angles 84 to 99°]", "S": "4 Ni at 2.27 to 2.36 Å"}, "shortest_distances_of_other_pairs_Å": {"Ni–Ni": 2.78}, "lowest_mixture_of_other_formulas": [{"formula": "Ni3S4", "space_group": "Fd-3m", "share_of_atoms": 0.7, "formation_energy_eV_per_atom": -0.484, "structure_is_from": "the Materials Project"}, {"formula": "NiS2", "space_group": "Pa-3", "share_of_atoms": 0.3, "formation_energy_eV_per_atom": -0.429, "structure_is_from": "the Materials Project"}], "energy_above_that_mixture_meV_per_atom": 90}, "structure": {"cell": {"a": 5.828, "c": 15.991}, "sites": [["Ni", "3a", 0, 0, 0], ["Ni", "3b", 0, 0, 0.5], ["Ni", "6c", 0, 0, 0.1741], ["S", "18f", 0.0007, 0.3191, 0.091]], "relaxed_in": "r²SCAN", "before_relaxation": {"source": "a calculated one from the Alexandria database", "space_group": "R-3", "cell": {"a": 5.894, "c": 15.298}, "sites": [["Ni", "3a", 0, 0, 0], ["Ni", "3b", 0, 0, 0.5], ["Ni", "6c", 0, 0, 0.1741], ["S", "18f", 0.0053, 0.3268, 0.0894]]}}, "notes_on_the_results": {"notes": ["Through its 6 S, Ni1 shares faces with 2 Ni, and corners with 12 Ni (Ni–S–Ni 131 to 133°). Through its 6 S, Ni2 shares edges with 6 Ni, and corners with 6 Ni (Ni–S–Ni 133°). Through its 6 S, Ni3 shares a face with 1 Ni, edges with 6 Ni, and corners with 3 Ni (Ni–S–Ni 131°).", "Another structure of this formula, one built by analogy with a form of Co₂S₃, in space group R-3c, lies 5 meV per atom above the crystal, which counts as a tie, and its volume is about 6% smaller."]}, "run_times": {"relaxation_and_ground_state": ["The learned potential PET-OMat, first guess at the structure, which DFT may not use (10 atoms): 6 s on 4 vCPUs (AMD EPYC).", "r²SCAN single point (10 atoms, 4×4×4 k-mesh, spin-polarised): 41 s on 4 vCPUs (Intel Xeon).", "r²SCAN single point (10 atoms, 7×7×7 k-mesh, spin-polarised, light settings): 38 s on 16 vCPUs (AMD EPYC).", "r²SCAN relaxation, 2 runs (10 atoms, 320 k-points, spin-polarised): 6 s (2 steps) and 10 s (8 steps) on 16 vCPUs (AMD EPYC).", "r²SCAN single point (10 atoms, 7×7×7 k-mesh, light settings): 10 s on 4 vCPUs (Intel Xeon).", "r²SCAN single point, 15 runs (spin-polarised): from 4 s (10 atoms, 7×7×7 k-mesh, light settings) to 72 s (40 atoms, 100 k-points, light settings) on 16 vCPUs, summing to 3.9 min.", "r²SCAN single point with band energies (10 atoms, 9×9×9 k-mesh, bands at 246 k-points, spin-polarised): 13 s on 16 vCPUs (AMD EPYC).", "Together these used 83 vCPU-minutes."]}}